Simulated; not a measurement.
{"formula": "GaMoO4", "space_group": "I4_1md", "property": "band gap and magnetic moments under pressure", "method": {"name": "r²SCAN+U (U = 2.7 eV on Mo), from cells of slightly less and more volume with the shape and atoms relaxed, at 0 K", "program": "dft", "known_error": "In our tests of r²SCAN on nine mostly stiff crystals without moments, the gap's dE/d ln V was on average 1.0 eV from the measured one and its dE/dP 7 meV per GPa, though a soft crystal's error per GPa can be many times that, and those tests say nothing of a magnet's slopes."}, "notes": ["The remaining notes are on the crystal's structure and ground state.", "The gap in r²SCAN+U may be too narrow, but a U on Mo or W can also open a gap in a crystal that is really a metal.", "r²SCAN+U can choose the wrong magnetic order, or give one to a crystal that really has none.", "A U can give moments to a compound with one d electron that really has none, as it does the metal SrVO₃, and VO₂, whose ions really pair."], "caution": "Some of these results are doubtful; see the notes after them.", "structure": {"cell": {"a": 6.411, "c": 6.196}, "sites": [["Ga", "4a", 0, 0, 0], ["Mo", "4a", 0, 0, 0.4819], ["O", "8b", 0, 0.1938, 0.2479], ["O", "8b", 0, 0.206, 0.7631]], "relaxed_in": "r²SCAN+U (U = 2.7 eV on Mo)", "starting_structure": "a calculated one from the Alexandria database"}, "values": {"gap_slope_with_pressure_meV_per_GPa": -15.0, "gap_slope_with_log_volume_eV": 3.31, "least_direct_gap_slope_with_log_volume_eV": null, "log_moment_slope_with_log_volume": 0.51, "hydrostatic_bulk_modulus_GPa": 221}, "ground_state": {"method": "r²SCAN+U", "program": "dft", "energy_above_hull_meV_per_atom": 20, "band_gap_eV": 2.22, "magnetic_order": "antiferromagnetic"}, "notes_on_the_results": {"notes": ["With 2% less and more volume (steps of 0.02 in ln V), and the shape and atoms relaxed, in the same magnetic order, the pressure changes by +4.66 and −4.18 GPa, which is a bulk modulus of 221 GPa. Each 1% of volume changes a by 0.35% and c by 0.30%.", "The r²SCAN+U gap changes by −68 meV when squeezed and by +64 meV when stretched, so dE/d ln V is 3.31 eV and dE/dP is −15.0 meV per GPa.", "The least direct gap changes by −54 meV when squeezed and by +63 meV when stretched. Those make no single slope. The squeezed side alone gives a dE/d ln V of 2.70 eV and the stretched side 3.14, and neither counts as a result.", "The integral of the spin density's size, which is 0.19 μB per atom, changes by −1.01% when squeezed and by +1.04% when stretched, so d ln m/d ln V is 0.51."]}, "run_times": {"this_property": ["r²SCAN+U relaxation in a fixed cell, 5 runs (12 atoms, 7×7×7 k-mesh, spin-polarised): from 27 s (4 steps) to 39 s (5 steps) on 16 vCPUs, summing to 2.8 min.", "r²SCAN+U single point with band energies, 3 runs (12 atoms, 7×7×7 k-mesh, spin-polarised): from 17 s (bands at 58 k-points) to 19 s (bands at 57 k-points) on 16 vCPUs (AMD EPYC), summing to 54 s.", "Together these used 59 vCPU-minutes."]}}